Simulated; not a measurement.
{"formula": "Na3PrPm2S6", "space_group": "C2/m", "property": "band gap", "method": {"name": "HSE06, without phonons or spin–orbit coupling", "program": "our DFT code", "known_error": "In our tests on six semiconductors with 4f electrons in the core, HSE06's gap was narrower than the measured one, mostly an edge of absorption, by 0.35 eV on average and by up to 0.6."}, "notes": ["HSE06's band edges were sought on its k-mesh, at points where the ground state's bands lie at or near their edges, and where its own levels pointed to a narrower gap. So a place that symmetry doesn't fix is usually taken from those bands, and is only rough.", "Real 4f levels can lie within the gap, and absorb light below it.", "Coordinates of k are in the reciprocal axes of the conventional cell.", "The remaining notes are on the crystal's structure and ground state.", "Pr and Pm are calculated as trivalent, with their 4f electrons held in the core, so those moments and levels are left out. Their PAW files are pslibrary's, regenerated with an added f projector that was set by agreement with VASP."], "structure": {"cell": {"a": 7.126, "b": 12.343, "c": 7.058, "beta": 109.67}, "sites": [["Na", "2a", 0, 0, 0], ["Na", "4g", 0, 0.3332, 0], ["Pr", "2d", 0, 0.5, 0.5], ["Pm", "4h", 0, 0.1667, 0.5], ["S", "4i", 0.2413, 0, 0.7354], ["S", "8j", 0.2469, 0.3314, 0.7348]], "relaxed_in": "r²SCAN", "starting_structure": "a calculated one from the Alexandria database"}, "values": {"band_gap_eV": 3.07, "gap_type": "indirect", "valence_top_at": "near k = (0, 0.38, 0)", "conduction_bottom_at": "zone-boundary point k = (0, 1, 0)", "least_direct_gap_eV": 3.37, "least_direct_gap_at": "zone-boundary point k = (0.5, 0.5, −0.5)"}, "ground_state": {"method": "r²SCAN", "program": "our DFT code", "energy_above_hull_meV_per_atom": 1, "band_gap_eV": 2.54, "magnetic_order_without_4f_moments": "none"}, "run_times": {"this_property": ["Our DFT code, HSE06 single point with band energies (12 atoms, 36 k-points, bands at 4 k-points): 1.9 min on 16 vCPUs (Intel Xeon)."]}}